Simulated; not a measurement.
{"formula": "NaH2F3", "space_group": "Pnma", "property": "relaxed structure and formation energy", "method": {"name": "r²SCAN", "program": "dft", "known_error": "On oxides and halides in our tests, it missed measured formation enthalpies by 0.07 eV per atom and volumes by 1% on average. Its competing phases and elements may have used any of our builds. Put on one zero, their energies agreed within 0.13 meV per atom in nine of ten, but about one magnetic run in fifty ended in another state."}, "notes": ["The hull is built from a list of measured and predicted phases of these elements, in the same method. Most of those were relaxed by a learned potential and then loosely by DFT, which in a few left the potential's cell as it was.", "The formation energy leaves out zero-point energy, which matters with so much hydrogen.", "A label such as H1 counts that element's sites, in the structure's order.", "The formation energy is relative to bcc Na, H₂ molecules and F₂ molecules.", "Our list of phases has no other structure of this formula, so none was compared.", "The gap of a halide in r²SCAN is typically 25 to 35% too narrow, by our tests."], "values": {"formation_energy_eV_per_atom": -2.158, "energy_above_hull_meV_per_atom": 0, "cohesive_energy_eV_per_atom": 3.56, "band_gap_eV": 8.18, "gap_is_direct": true, "least_direct_gap_eV": 8.18, "density_g_per_cm3": 2.09, "volume_Å3_per_atom": 10.85, "magnetic_order": "none", "dimensions_of_bonding": 3, "is_polar": false, "nearest_neighbours_Å": {"H–F": 1.0, "Na–F": 2.27}, "neighbours": {"Na": "6 F (1 at 2.27, 3 at 2.29 and 2 at 2.30 Å) [NaF₆ octahedron, angles 83 to 97°]", "H1": "1 F at 1.00 Å, facing 1 F at 1.36 Å (F–H···F 175°)", "H2": "2 F at 1.01 and 1.32 Å (180° apart)", "F1": "2 H at 1.32 and 1.36 Å (113° apart) and 2 Na at 2.29 Å (Na–F–Na 97°)", "F2": "1 H at 1.01 Å and 2 Na at 2.27 and 2.29 Å (Na–F–Na 121°)", "F3": "1 H at 1.00 Å and 2 Na at 2.30 Å (Na–F–Na 97°)"}, "shortest_distances_of_other_pairs_Å": {"Na–Na": 3.43}, "lowest_mixture_of_other_formulas": [{"formula": "NaH3F4", "space_group": "R-3c", "share_of_atoms": 0.667, "formation_energy_eV_per_atom": -2.042, "structure_is_by_analogy": true}, {"formula": "NaHF2", "space_group": "R-3m", "share_of_atoms": 0.333, "formation_energy_eV_per_atom": -2.387, "structure_is_from": "the Materials Project"}], "energy_above_that_mixture_meV_per_atom": -1}, "measured": ["Measured on NaH2F3 (phase not stated): formation enthalpy -295.2 kcal/mol (single crystal, 298 K).", "Measured on NaH2F3 (phase not stated): formation enthalpy -295.2 kcal/mol, or -2.134 eV/atom (single crystal, 298 K)."], "structure": {"cell": {"a": 7.886, "b": 3.429, "c": 9.627}, "sites": [["Na", "4c", 0.1215, 0.25, 0.2287], ["H", "4c", 0.1, 0.25, 0.6137], ["H", "4c", 0.3207, 0.25, 0.4663], ["F", "4c", 0.2718, 0.25, 0.598], ["F", "4c", 0.3584, 0.25, 0.3659], ["F", "4c", 0.4758, 0.25, 0.8661]], "relaxed_in": "r²SCAN", "before_relaxation": {"source": "a calculated one from the Open Quantum Materials Database", "space_group": "Pnma", "cell": {"a": 7.546, "b": 3.127, "c": 9.287}, "sites": [["Na", "4c", 0.1425, 0.25, 0.2355], ["H", "4c", 0.0809, 0.25, 0.5948], ["H", "4c", 0.3285, 0.25, 0.4696], ["F", "4c", 0.2556, 0.25, 0.5913], ["F", "4c", 0.3864, 0.25, 0.3674], ["F", "4c", 0.4478, 0.25, 0.8861]]}}, "notes_on_the_results": {"notes": ["DFT reaches this structure both by itself and after a learned potential has taken the relaxation's first steps. No distortion of lower symmetry was looked for, except any that an order of spins or orbitals brings, so the crystal may be unstable against one.", "Through its 6 F, Na shares edges with 2 Na, and corners with 2 Na (Na–F–Na 121°).", "The relaxed crystal is itself among the listed phases, one from OQMD.", "No moments survive from a start with parallel spins.", "The band gap is direct, at Γ. The valence bands are as high at the zone-boundary point k = (0.5, 0, 0), to within 0.01 eV. Here k is in the reciprocal axes of the conventional cell."]}, "run_times": {"relaxation_and_ground_state": ["The learned potential PET-MAD, first guess at the structure, which DFT may not use (24 atoms): 20 s on 4 vCPUs (AMD EPYC).", "r²SCAN single point, 3 runs (24 atoms): from 15 s (144 k-points) to 20 s (40 k-points, spin-polarised) on 4 vCPUs (Intel Xeon), summing to 52 s.", "r²SCAN relaxation (24 atoms, 40 k-points, 6 steps): 11 s on 16 vCPUs (Intel Xeon).", "r²SCAN relaxation, 2 runs (24 atoms): 10 s (24 k-points, 2 steps) and 22 s (32 k-points, 8 steps) on 4 vCPUs (Intel Xeon).", "r²SCAN single point with band energies (24 atoms, 40 k-points, bands at 78 k-points): 12 s on 16 vCPUs (Intel Xeon).", "r²SCAN single point with band energies (24 atoms, 40 k-points, bands at 8 k-points): 13 s on 4 vCPUs (Intel Xeon).", "Together these used 14 vCPU-minutes."]}}